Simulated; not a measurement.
{"formula": "CsAsSe2", "space_group": "Pbca", "property": "point defect", "of": {"defect": "Sn on As's site"}, "method": {"name": "r²SCAN+rVV10 supercell at one k-point, searched from several starting structures in PBEsol, corrected for its size, and set against HSE06's band edges", "program": "VASP 6.6.1, with our DFT code for the band edges and the permittivity, and pydefect 0.10.1 for the correction", "known_error": "Twenty donors' levels were 0.15 eV from measured ones on average, but the seven deeper than 0.1 eV were 0.4 off and the worst 1.4, and localised holes were up to 0.8 eV too deep; formation energies were 0.5 eV off for Schottky and Frenkel pairs, nearly all in halides, and a like calculation of neutral oxygen vacancies was 0.8 eV off."}, "notes": ["Charges from +1 to −1 were calculated, in a supercell of 64 atoms whose images lie 11.8 Å apart. There, at one mean-value k-point, away from Γ, VASP relaxed nine defect structures with PBEsol, and then, with r²SCAN+rVV10, the best at each charge that the defect held. A relaxation stops, often at its first step in the second functional, once it is predicted to gain under 4 meV more in the first or 8 meV in the second, and that gain is counted. One that runs out of steps may have up to 50 meV left. The size correction (after Kumagai and Oba) uses a static permittivity of 6.9 to 9.1 by axis.", "Only the nearest neighbours are listed, so longer bonds may be left out.", "The remaining notes are on the crystal's structure and ground state.", "A real form can lie above another if it is made at high pressure or temperature. DFT can also misrank two forms, as r²SCAN puts rutile above anatase, and hcp Co above bcc.", "The gap in r²SCAN+rVV10 is typically 20 to 30% too narrow, by our tests."], "caution": "Some of these results are doubtful; see the notes after them.", "values": {"host_band_gap_eV": 2.0, "stable_charges": [0, -1], "further_charges_may_be_stable": true, "transition_levels": [{"charges": "0/-1", "above_valence_band_eV": 0.85, "below_conduction_band_eV": 1.15, "kind": "hole localised at the defect"}], "formation_energy_with_fermi_level_at_valence_band_top_eV": {"0": 0.89, "-1": 1.74}, "formation_energy_with_fermi_level_in_mid_gap_eV": 0.74, "growth_for_these_energies": {"favours_the_defect": "most", "chemical_potentials_from_elements_at_0_K_eV": {"Sn": -1.03, "As": -0.06}, "in_equilibrium_with": ["solid CsAs₂Se₃ from the Materials Project", "solid Cs₂SnSe₃ from the Materials Project"]}, "unpaired_electrons": {"0": 1, "-1": 0}}, "structure": {"cell": {"a": 6.806, "b": 9.651, "c": 16.533}, "sites": [["Cs", "8c", 0.1352, 0.1953, 0.0767], ["As", "8c", 0.2379, 0.0294, 0.2847], ["Se", "8c", 0.0155, 0.6323, 0.7153], ["Se", "8c", 0.1353, 0.029, 0.4184]], "relaxed_in": "r²SCAN+rVV10", "starting_structure": "a measured one from the Crystallography Open Database"}, "ground_state": {"method": "r²SCAN+rVV10", "program": "our DFT code", "energy_above_hull_meV_per_atom": 7, "magnetic_order": "none"}, "notes_on_the_results": {"notes": ["Aligned by the mean electrostatic potential, HSE06's valence-band top lies 0.20 eV below r²SCAN+rVV10's, and its conduction-band bottom 0.25 eV above r²SCAN+rVV10's, whose gap is 1.54 eV with the supercell's settings. Unless it is said below, a deep level stays put while those edges move, so its depth changes by that edge's shift.", "At the level (0/−1) the hole is localised on and around one Sn (one with 3 Se neighbours). Its energy is taken from the orbital that it empties, in the distorted cell with that orbital filled, since r²SCAN would spread it out, and moves with the valence-band top from r²SCAN to HSE06. In our tests holes that spread this far over their neighbours came out 0.2 to 0.3 eV too deep in a cell of the usual size. It isn't known whether the defect can turn positive, since no starting structure put a second hole into the first one's distortion.", "At a charge of −1, it has 3 Se at 2.55 to 2.75 Å, where As had 3 Se at 2.32 to 2.46 Å. At a charge of 0 the defect has the localised hole. 30% of its orbital is on one Sn, with 39% in all on three Se nearby. The Sn's 3 bonds to Se, of 2.55 to 2.75 Å, shorten by between 0.06 and 0.12 Å. The Sn moves 0.27 Å relative to those neighbours.", "The following capture's numbers are only for information, and aren't settled, since the carrier is loosely trapped, and in GaN such a one's emission came out 0.8 eV too low. At a charge of 0 the defect can capture an electron from the conduction-band bottom, which frees 1.15 eV. The atoms then move, by 6.4 amu^½ Å in mass-weighted distance, and give 0.36 eV to phonons, so the emission peaks at 0.79 eV. Of that relaxation, 0.08 eV is the correction for the cell's size, mostly for the ions' polarisation beyond it. The motion and its forces are only those within the cell. By the forces that set off that motion, the phonons' mean energy is 19 meV, and so the Huang–Rhys factor is 19. That makes the band 0.20 eV wide at half its height in the cold, and 0.33 eV at 300 K. The two states' parabolas cross 0.43 eV up, which is the classical barrier to capture without light. Any error in HSE06's gap passes into these energies.", "These further numbers aren't settled. A state at a charge of +1 isn't counted, since this method can't put a further, loosely held hole on the same footing as the trapped first one. If it is counted, then by r²SCAN+rVV10's own states, at +1, 0 and −1, without the trapped one, (+1/0) lies 0.27 eV above the valence-band top.", "With the Fermi level less than 0.26 eV below the conduction-band bottom its energy is below zero, so it would form until it had pushed the Fermi level back.", "The remaining notes are on the crystal's structure and ground state.", "The crystal lies 7 meV per atom above another structure of this formula, a measured one (COD 2208447) in space group P2_1/c."]}, "run_times": {"this_property": ["Our DFT code, r²SCAN single point (32 atoms, 12 k-points): 24 s on 4 vCPUs (AMD EPYC).", "Our DFT code, r²SCAN single point (32 atoms, 40 k-points): 21 s on 16 vCPUs (AMD EPYC).", "Our DFT code, r²SCAN single point with band energies, 3 runs (32 atoms): from 23 s (12 k-points, bands at 18 k-points) to 31 s (12 k-points, bands at 39 k-points) on 16 vCPUs, summing to 80 s.", "Our DFT code, HSE06 single point with band energies (32 atoms, 6 k-points, bands at 2 k-points): 4.2 min on 32 vCPUs (Intel Xeon).", "Our DFT code, r²SCAN DFPT Γ-point phonons, permittivity and Born charges with their ground state (32 atoms, 18 k-points, further k-points of its own for the field's response): 8.1 min on 16 vCPUs (Intel Xeon).", "pydefect, finite-size charge corrections, 15 runs: 2 to 7 s each on 4 vCPUs (AMD EPYC), summing to 57 s.", "Its runs, timed or not, include those on the perfect crystal, and any on an element, but not those behind its hull of competing phases."]}}